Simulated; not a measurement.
{"formula": "ZrIrCu2", "space_group": "I4/mmm", "property": "orbital make-up of the electronic states", "method": {"name": "r²SCAN, with Löwdin's projections of the states", "program": "our DFT code", "known_error": "In our tests on 61 crystals, our DFT code and VASP agreed within 0.05 eV on a centre and 1 point on a share nine times in ten, but another choice of orbitals often changes a share by 10 to 60% of itself, and typically moves a centre by 0.1 eV, or by 0.3 for an early metal's d and 0.7 for a metal's p."}, "notes": ["Our DFT code projects the states on free atoms' orbitals, made orthogonal by Löwdin's method, and our own script averages over energy, so counts and shares are approximate.", "A shell's centre is the mean energy of the middle 80% of its filled states, over all its element's atoms, and its marks are the means around their 10% and 90% points. Its count includes its share of the bonds, so a formally empty shell has one too.", "Energies are from the Fermi level, and states are counted down to −12 eV, or −17 for Zr 4d. A shell may have gaps between its marks, so its centre is a mean and needn't be a level. Weight in a distant band can pull a mark far out, and the centre too.", "Densities of states are of both spins, and are converged to about 5%, except beside narrow peaks and in dips. Those at the Fermi level are averaged over about 0.1 eV, so beside a steep edge they take in its tail.", "The rest of the states lies in shells that aren't named, such as most elements' outer s, or in no orbital, as between the atoms. Most metals' empty p shells aren't projected on, so their neighbours' counts and shares take in part of that weight.", "These states are calculated without spin–orbit coupling, which would split Ir 5d."], "structure": {"cell": {"a": 3.801, "c": 8.067}, "sites": [["Zr", "2a", 0, 0, 0], ["Ir", "2b", 0, 0, 0.5], ["Cu", "4d", 0, 0.5, 0.25]], "relaxed_in": "r²SCAN", "starting_structure": "a calculated one from the Alexandria database"}, "values": {"filled_shells": {"Zr 4d": {"electrons_per_atom": 3.2, "centre_eV": -3.42, "lower_mark_eV": -5.6, "upper_mark_eV": -0.9}, "Ir 5d": {"electrons_per_atom": 8.2, "centre_eV": -3.1, "lower_mark_eV": -5.1, "upper_mark_eV": -1.3}, "Cu 3d": {"electrons_per_atom": 9.7, "centre_eV": -3.26, "lower_mark_eV": -4.5, "upper_mark_eV": -2.0}}, "states_at_the_fermi_level_per_eV_per_atom": 0.32, "mean_states_per_eV_per_atom_in_ranges_from_the_fermi_level": {"−1.5 to 0 eV": 0.56, "−0.3 to 0 eV": 0.36, "0 to 0.3 eV": 0.29, "0 to 1.5 eV": 0.35}, "shares_at_the_fermi_level_percent": {"Zr 4d": 34, "Ir 5d": 16, "Cu 3d": 13, "the rest": 37}, "states_at_the_fermi_level_per_eV_per_atom_of_its_element": {"Zr 4d": 0.44, "Ir 5d": 0.2, "Cu 3d": 0.084}}, "ground_state": {"method": "r²SCAN", "program": "our DFT code", "energy_above_hull_meV_per_atom": 55, "magnetic_order": "none"}, "notes_on_the_results": {"notes": ["Within 1.5 eV of the Fermi level the density of states, per eV and atom and averaged over about 0.1 eV, is highest (1.36) at −1.30 eV. Within 1.5 eV of the Fermi level it is lowest (0.26) at −0.60 eV."]}, "run_times": {"this_property": ["Our DFT code, r²SCAN single point with density of states (4 atoms, 10×10×10 k-mesh, 19×19×19 k-mesh for the density of states): 24 s on 4 vCPUs (AMD EPYC)."]}}